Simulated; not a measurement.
{"formula": "YAgIn", "space_group": "P6_3/mmc", "property": "optical response and colour of a metal", "method": {"name": "r²SCAN", "program": "dft", "known_error": "In our tests on 21 metals, its reflectance near 633 nm missed the measured one by 4 percentage points in the median, but by 19 to 28 in copper, TiN and AuAl₂, and in an earlier test by 38 in VN."}, "notes": ["The spectrum is that of independent particles, without local fields or spin–orbit coupling. The free electrons' damping isn't calculated, but taken as 0.1 eV. The transitions between bands are smeared by 0.1 eV, and their lifetimes, which would smooth peaks and dips, are left out.", "A reflectance is a flat surface's at normal incidence, and the colour is that of its mirror reflection in daylight. They and ε are means over polarisations. The film is free-standing and has that mean ε, and the sunlight is AM1.5G. The sphere is far smaller than the wavelength, and a value for a range is a mean over photon energy. The dip is the lowest clear local minimum from 390 to 750 nm, and its place is only rough.", "r²SCAN puts the filled d bands of Ag too high, so any transitions from them begin too low, in a true metal by some tenths of an eV.", "The lowest plasmon is taken as the first energy at which ε₁ rises through zero with an ε₂ under 2, or under 5 if that zero is sharp. The strongest peak of energy loss can lie far higher. Over 8 eV ε₁ often grazes zero, so the plasmon can be many eV wide, and another zero could have counted. Its energy hasn't been tested against measurement."], "values": {"unscreened_plasma_energy_of_free_electrons_eV": 5.08, "least_unscreened_plasma_energy_over_polarisations_eV": 4.25, "polarisation_of_plasmon_and_onset": "along c", "lowest_plasmon_eV": 11.42, "interband_onset_eV": null, "reflectance_percent": {"450 nm": 37, "550 nm": 45, "633 nm": 57, "650 nm": 58}, "permittivity_at_633_nm": {"ε1": -6.0, "ε2": 12}, "dip_in_reflectance": {"wavelength_nm": 470, "reflectance_percent": 36}, "interband_ε2": {"0.5 eV": 17, "0.75 eV": 16, "1 eV": 21, "1.25 eV": 17, "1.5 eV": 18, "2 eV": 11, "3 eV": 9.1, "5 eV": 9.5}, "plasmonic_quality_−ε1/ε2_at_633_nm": 0.51, "colour_CIELAB": {"L*": 74, "a*": 8, "b*": 11, "C*": 14}, "sunlight_absorbed_by_an_opaque_piece_percent": 44, "daylight_through_a_10_nm_film_percent": 45, "width_of_hyperbolic_range_eV": 0.0, "absorption_of_a_small_sphere_in_water_um2_per_um3": {"400 to 700 nm": 24, "700 to 1350 nm": 7.1}, "mean_interband_ε2_from_800_to_2500_nm": 18}, "structure": {"cell": {"a": 4.796, "c": 7.074}, "sites": [["Y", "2a", 0, 0, 0], ["Ag", "2c", "1/3", "2/3", 0.25], ["In", "2d", "1/3", "2/3", 0.75]], "relaxed_in": "r²SCAN", "starting_structure": "a calculated one from the Alexandria database"}, "ground_state": {"method": "r²SCAN", "program": "dft", "energy_above_hull_meV_per_atom": 24, "magnetic_order": "none"}, "notes_on_the_results": {"notes": ["The free electrons' plasma energy is 5.08 eV (4.3 across c and 6.4 along c). The plasmon is given for light polarised along c, where the crystal conducts best. That polarisation's ε₁ first rises through zero at 3.44 eV, but with an ε₂ of 6.8 that is too damped to count as a plasmon. The lowest zero that is sharp, or has little loss, is the plasmon at 11.42 eV.", "Up to 8 eV, the mean ε₂ of the transitions between bands has local peaks of 24 at 0.9 eV, 11 at 3.8 eV, 10 at 5.1 eV and 3.7 at 7.5 eV. For light polarised along c, the ε₂ of the transitions between bands is already over 1 at 0.3 eV, the lowest energy that is looked at, so no onset is given. A clear window, in which it stays under 1 just above the plasmon, is looked for only where the plasmon lies under 5 eV.", "At 633 nm, by axis, ε is −4.1 + 11i across c and −9.9 + 14i along c. Depending on the polarisation, it reflects 53% across c and 65% along c, a contrast of 13 points by the unrounded values.", "Between 0.5 and 5 eV, a small sphere of it in water absorbs with its most prominent peak at 4.65 eV, where its cross-section for each volume is 62 μm² per μm³ and ε is −1.3 + 7.4i for the polarisation that absorbs most. The sphere's plasmon needs ε₁ near −3.5 and a small ε₂.", "From 2.30 eV to 3.44 eV, ε₁ is negative for one polarisation and positive for another, and that is the widest of several such stretches. But to count as hyperbolic it has to be larger in size than ε₂ in both, and no such range is 0.05 eV wide. Within that stretch it comes nearest at 2.56 eV, where ε is 3.3 + 6.8i across c and −3.3 + 8.0i along c.", "The remaining notes are on the crystal's structure and ground state.", "The crystal lies 24 meV per atom above another structure of this formula, one built by analogy with a form of YAuIn, in space group P-62m."]}, "run_times": {"this_property": ["r²SCAN single point with independent-particle optics (6 atoms, 486 k-points, 95 bands, k·p interpolation between the k-points): 25 s on 4 vCPUs (AMD EPYC)."]}}